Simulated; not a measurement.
{"formula": "Hf6CuAl2", "space_group": "P-62m", "property": "electric field gradients and quadrupole couplings", "method": {"name": "r²SCAN", "program": "dft", "known_error": "In our tests on 74 crystals, 83 quadrupole couplings of various elements lay typically 10% from the measured ones, and within 25% four times in five, though small ones can be far off."}, "notes": ["The gradients are for atoms at rest. Vzz is the tensor's principal value of largest size. A coupling is the size of eQVzz/h, for the isotope's tabulated quadrupole moment Q (Stone, IAEA, INDC(NDS)-0833, 2021). A site's number counts its element's sites in the structure's order.", "Spin–orbit coupling is left out, which can move the gradients at and beside Hf. In our tests it moved some heavy elements' by next to nothing, and Bi's in Bi₂Se₃ by over half."], "caution": "Some of these results are doubtful; see the notes after them.", "values": {"sites": {"Hf1": {"Vzz_1e21_V_per_m2": -21.4, "asymmetry": 0.59, "isotope": "177Hf", "quadrupole_coupling_size_MHz": 1746, "highest_NQR_line_MHz": 360}, "Hf2": {"Vzz_1e21_V_per_m2": -5.41, "asymmetry": 0.01, "isotope": "177Hf", "quadrupole_coupling_size_MHz": 441, "highest_NQR_line_MHz": 94.4}, "Cu": {"Vzz_1e21_V_per_m2": 6.28, "asymmetry": 0.0, "Vzz_axis": "along c", "isotope": "63Cu", "quadrupole_coupling_size_MHz": 33.4, "highest_NQR_line_MHz": 16.7}, "Al": {"Vzz_1e21_V_per_m2": 3.25, "asymmetry": 0.0, "isotope": "27Al", "quadrupole_coupling_size_MHz": 11.5, "highest_NQR_line_MHz": 3.46}}}, "structure": {"cell": {"a": 7.821, "c": 3.344}, "sites": [["Hf", "3f", 0.3978, 0, 0], ["Hf", "3g", 0.7388, 0, 0.5], ["Cu", "1a", 0, 0, 0], ["Al", "2d", "1/3", "2/3", 0.5]], "relaxed_in": "r²SCAN", "starting_structure": "a calculated one from the Open Quantum Materials Database"}, "ground_state": {"method": "r²SCAN", "program": "dft", "energy_above_hull_meV_per_atom": 13, "magnetic_order": "none"}, "notes_on_the_results": {"notes": ["By Löwdin's projections, Cu's d orbitals hold 9.55 electrons, and dxy + dx²−y² − (dxz + dyz)/2 − dz² is 0.00, with z along the axis of Vzz. These counts move charge from anions to cations, so they compare only between sites with like neighbours, and to about 0.03 electron. A positive imbalance makes Vzz more positive, but uneven p orbitals, which aren't counted, often outweigh it.", "At Hf1, Hf2 and Al, a coarser mesh of k-points may change the gradient by up to a quarter, or by 0.04 × 10²¹ V/m² where it is small."]}, "run_times": {"this_property": ["r²SCAN single point with electric field gradients (9 atoms, 2,904 k-points): 29 s on 16 vCPUs (AMD EPYC).", "r²SCAN single point with electric field gradients (9 atoms, 1,216 k-points): 2.5 min on 4 vCPUs (Intel Xeon).", "r²SCAN single point (9 atoms, 735 k-points): 2.3 min on 4 vCPUs (Intel Xeon).", "Together these used 27 vCPU-minutes."]}}